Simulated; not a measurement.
{"formula": "LiGa(NH2)4", "space_group": "P2_1", "property": "large polarons", "method": {"name": "r²SCAN+rVV10, by Fröhlich's model and Feynman's solution of it, from the band masses, the Born charges and the vibrations at Γ, with the response to a field in r²SCAN", "program": "dft", "known_error": "In our tests on six simple semiconductors and halides, the electrons' coupling lay within 20% of the value that follows from measurements in five (listed by Devreese, arXiv:cond-mat/0004497) and was half of it in CuCl (whose measured phonon we took from memory), and holes, edges of d or f bands and compounds of Pb, Bi or Po weren't tested."}, "notes": ["Masses are in electron masses, at the polar phonons' energy from each band edge, and α is the Fröhlich coupling. The model leaves out short-range forces, which can trap a carrier whatever its α.", "The remaining notes are on the crystal's structure and ground state.", "The gap in r²SCAN+rVV10 is typically 20 to 30% too narrow, by our tests."], "caution": "Some of these results are doubtful; see the notes after them.", "structure": {"cell": {"a": 5.834, "b": 7.285, "c": 5.741, "beta": 103.85}, "sites": [["Li", "2a", 0.1173, 0, 0.3934], ["Ga", "2a", 0.3777, 0.2773, 0.65], ["N", "2a", 0.2382, 0.4879, 0.7594], ["N", "2a", 0.2409, 0.0613, 0.7626], ["N", "2a", 0.2459, 0.2539, 0.3113], ["N", "2a", 0.2841, 0.7793, 0.2825], ["H", "2a", 0.158, 0.0986, 0.8925], ["H", "2a", 0.113, 0.3463, 0.2558], ["H", "2a", 0.2484, 0.4864, 0.9386], ["H", "2a", 0.2206, 0.6612, 0.3386], ["H", "2a", 0.2147, 0.7814, 0.1019], ["H", "2a", 0.3191, 0.6066, 0.7314], ["H", "2a", 0.3726, -0.0228, 0.8502], ["H", "2a", 0.359, 0.2694, 0.2037]], "relaxed_in": "r²SCAN+rVV10", "starting_structure": "a calculated one from the Materials Project"}, "values": {"electron_frohlich_coupling": 1.63, "electron_polaron_binding_meV": 95, "electron_polaron_mass_m_e": 0.63, "hole_frohlich_coupling": 3.93, "hole_polaron_binding_meV": 236, "hole_polaron_mass_m_e": 7.6, "mean_longitudinal_polar_phonon_meV": 57}, "ground_state": {"method": "r²SCAN+rVV10", "program": "dft", "energy_above_hull_meV_per_atom": 6, "magnetic_order": "none"}, "notes_on_the_results": {"notes": ["ε∞ is 2.68 and ε₀ is 4.38, and 1/ε∞ − 1/ε₀, as a mean over directions, is 0.144. The longitudinal polar modes that screen most lie between 13 and 98 meV. One mean stands for them only roughly.", "Electrons, at Γ: the conductivity mass is 0.46, and α uses ⟨√m⟩² = 0.46. Summed over the polar modes, α is 1.63, and with a mean phonon of 57 meV the length √(ħ/2mω) is 12.1 Å. The polaron is bound by 95.1 meV, and its mass is 0.63.", "Holes, at Γ: the conductivity mass is 2.6, and α uses ⟨√m⟩² = 2.6. Summed over the polar modes, α is 3.93, and with a mean phonon of 57 meV the length √(ħ/2mω) is 5.0 Å. The polaron is bound by 236 meV, and its mass is 7.6. With the band's anisotropy, the coupling adds to the polaron's mass, to first order, as α = 4.68 would in a round band. By direction and band, the masses run from about 1.1 to 6.4 or more, so one mass stands for them only roughly. So heavy a carrier, with so short a length, may really be a small polaron, which this model doesn't describe. The band is no ellipsoid, and by a rough estimate its warping could change the polaron's mass by a tenth to a fifth.", "Each band within 0.12 eV of an edge is calculated out to 0.4 Å⁻¹ from it, and interpolated smoothly between the calculated directions. The conductivity mass is from the carriers' mean squared speed in those bands, by Boltzmann's weights. Their kT is set to two fifths of the phonons' energy, so that a parabolic band's current would be carried at that energy.", "For the coupling and the range of masses, a band is taken as a parabola in each direction, which understates α and the polaron's mass where it flattens further out. Where it doesn't reach the phonons' energy, the parabola is fitted where it comes nearest to that, and is rough. In the coupling, a split-off band counts by its Boltzmann factor at 300 K, or is left out if it's over 0.04 eV away and flat in some direction. A polaron's mass is the conductivity mass times the factor that Feynman's whole solution gives for the ellipsoid that best fits its band.", "The lowest vibration at Γ, at 56 cm⁻¹, is too near zero to tell whether the crystal would distort.", "The remaining notes are on the crystal's structure and ground state.", "The crystal lies 6 meV per atom above another structure of this formula, one from the Materials Project in space group P2_1/c."]}, "run_times": {"this_property": ["r²SCAN+rVV10 finite-difference Γ-point phonons with their ground state (28 atoms, 40 k-points): 3.9 min on 16 vCPUs (AMD EPYC).", "r²SCAN DFPT permittivity and Born charges with their ground state (28 atoms, 40 k-points, further k-points of its own for the field's response): 22 s on 16 vCPUs (AMD EPYC).", "r²SCAN+rVV10 single point with band energies (28 atoms, 40 k-points, bands at 105 k-points): 10 s on 16 vCPUs (AMD EPYC).", "Together these used 71 vCPU-minutes."]}}